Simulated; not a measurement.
{"fragment": "Al(N(CH3)2)2(acac)", "formula": "AlC9H19N2O2", "abbreviations": {"acac": "acetylacetonate, C5H7O2"}, "face": "Al₃Sc(111)", "about": "Part of a network of reactions for the thermal atomic layer deposition of Al3Sc on itself. The slab was cut from the crystal at rev-vdW-DF2's lattice (a = 4.094 Å), and is 7.3 Å thick, with its lowest 50% of atoms held and Al and Sc outermost. In rev-vdW-DF2 it had the lowest surface energy of 9 endings of 5 low-index faces that aren't polar, each in its smallest cell, at chemical potentials midway between those of the film's equilibria with its two neighbouring solids. In rev-vdW-DF2's tests of this slab with Cl, CO and an adatom, a finer k-mesh than the energies' moved an energy of adsorption by up to 0.03 eV (2.3%), a wider cell (where the site was the same) by 0.04 eV (2.8%), and more held layers by 0.11 eV (7.6%), where the percentages are of those energies' mean size.", "method": "Plane-wave PAW DFT. rev-vdW-DF2 made the structures and vibrations, from starts that learned potentials proposed, and r²SCAN+rVV10, optB88-vdW and RPBE are single points on those structures. optB88-vdW is close kin to rev-vdW-DF2, so their agreement shows little, and RPBE has no dispersion, so it binds large fragments too weakly. A star marks what is adsorbed. Each fragment is alone in its cell on a clean face, where a film that grows is crowded and rough. Energies are electronic, with no zero-point energy unless they say so. The slab is Al84Sc28, with its lowest 56 atoms held, in a cell of 2.03 nm² by 27.5 Å, with a dipole correction. Its k-mesh is 2×2 shifted for structures and 2×2 shifted for energies, which are extrapolated from a Gaussian smearing of 0.2 eV. Each energy had a search for lower electronic states. rev-vdW-DF2's also tested for a magnet, and the other methods have spin only where it found one. Free molecules and solids were relaxed in rev-vdW-DF2 too, in cells and meshes of their own, and each method has one cutoff for them and the slab. Atoms count as bonded within 1.22 times the sum of their covalent radii plus 0.1 Å, and hollows of different stacking aren't told apart. Wavenumbers are with the slab held still, so by the reduced mass the stretch of a bond to one of its atoms is too low, by up to about half where that atom is much the lighter.", "search": "The learned potential PET-MAD relaxed 112 starts, which were made by docking it at random sites. It then tried 96 changes to the lowest. Another learned potential relaxed 144 more starts. DFT relaxed 4 of the proposed structures.", "known_errors": ["Against 9 binding energies of H, O and small molecules on Ru, Rh and Ir, derived from measurements, the mean absolute error was 0.33 eV (29% of the mean size) in rev-vdW-DF2, 0.49 (43%) in r²SCAN+rVV10, 0.33 (29%) in optB88-vdW and 0.29 (25%) in RPBE. In rev-vdW-DF2, all of them were too strong. RPBE's error is mostly that of NH₃ and two alkanes, which it binds too weakly or not at all. In rev-vdW-DF2, 7 differences between them of over 0.2 eV (0.61 on average) were 25% off, and 100% had the right sign. So rev-vdW-DF2 missed our pass mark (0.2 eV and 25%, with differences under 50% off and 85% right in sign). Trends between faces are barely tested. No measured case had a halogen, a precursor or a large ligand, or was on Mo or a compound.", "In all 26 whole reactions that were checked against tabulated enthalpies (of metal halides, carbonyls and RuO₄), all four methods put the way from the gaseous precursor to the film too far uphill, by a mean 1.6 to 1.9 eV a molecule (47% to 57% of the mean size). Their spread doesn't show this error, and how it's shared among the steps is unknown.", "A random 75 early fragments were searched again, about three times as hard and from another seed. In rev-vdW-DF2 that found a state over 0.1 eV lower (3% of a mean formation energy) in 6 of them, by at most 0.8 eV. The larger ones among them had had about 50 to 65 starts on PET-MAD, where later ones have 112."], "first_starts_that_became_something_else_on_PET-MAD": {"Al(CH3CCHC(CH3)O)(N(CH3)2)2* + O*": 2, "Al(N(CH3)2)(acac)* + N(CH3)2*": 1, "AlO(CH3CCHC(CH3)O)(N(CH3)2)2*": 1}, "adsorption_energy_eV": {"reaction": "Al(N(CH3)2)2(acac)(g) → Al(N(CH3)2)2(acac)*", "rev-vdW-DF2": -2.03, "r²SCAN+rVV10": -2.18, "optB88-vdW": -2.15, "RPBE": 0.55, "range": "2.73 eV, 158% of their mean size (0.15 eV without RPBE)", "signs": "differ, but only by RPBE's"}, "formation_energy_eV": {"reaction": "Al(solid) + 9 CH4(g) + 2 H2O(g) + 2 NH3(g) → Al(N(CH3)2)2(acac)* + 13.5 H2(g)", "rev-vdW-DF2": 4.77, "r²SCAN+rVV10": 5.72, "optB88-vdW": 4.17, "RPBE": 9.42, "range": "5.25 eV, 87% of their mean size (1.55 eV without RPBE)", "signs": "agree"}, "desorption": {"about": "Whole, by detailed balance with an ideal gas, assuming that every collision sticks with no barrier, on 15 sites a nm². It may react sooner. The adsorbate's atoms vibrate harmonically on a rigid slab, with imaginary modes and those under 50 cm⁻¹ raised to that, which understates the entropy of what is loosely bound.", "°C": [200, 300, 400], "rev-vdW-DF2_zero_point_change_on_adsorbing_eV": -0.04, "free_energy_of_adsorption_at_10_Pa_eV": {"rev-vdW-DF2": [-0.43, -0.09, 0.25], "r²SCAN+rVV10": [-0.58, -0.24, 0.1], "optB88-vdW": [-0.55, -0.21, 0.12]}, "log10_rate_constant_per_s": {"rev-vdW-DF2": [-0.8, 2.9, 5.5], "r²SCAN+rVV10": [-2.4, 1.6, 4.4], "optB88-vdW": [-2.2, 1.8, 4.6], "range": [1.6, 1.3, 1.1]}, "unbound_at_this_structure_or_too_weakly_bound_for_a_rate_in": ["RPBE"]}, "in_rev-vdW-DF2": {"bonded": "C to 1 Sc; H to 1 Sc; C to 1 Al and 1 Sc; O to 1 Al (×2); C to 1 Al; N to 1 Sc", "bonds_to_the_slab_Å": {"C2–Sc(s)": [2.69], "H5–Sc(s)": [2.22], "C6–Al(s)": [2.45], "C6–Sc(s)": [2.63], "O7–Al(s)": [1.92], "C8–Al(s)": [2.43], "O15–Al(s)": [2.05], "N29–Sc(s)": [2.35]}, "own_bonds_Å": {"C2–C6": 1.51, "Al1–O7": 1.82, "C6–O7": 1.46, "C6–C8": 1.46, "C8–C10": 1.38, "C10–C11": 1.49, "Al1–O15": 1.83, "C10–O15": 1.4, "Al1–N20": 1.79, "C16–N20": 1.45, "N20–C21": 1.45, "Al1–N29": 1.89, "C25–N29": 1.49, "N29–C30": 1.49}, "bader_charge_e": -1.71, "bader_charges_e": {"Al1": 2.48, "C2": -0.03, "C6": -0.01, "O7": -1.43, "C8": -0.18, "C10": 0.37, "C11": -0.01, "O15": -1.42, "C16": 0.36, "N20": -1.4, "C21": 0.36, "C25": 0.27, "N29": -1.38, "C30": 0.26}, "work_function_eV": {"clean": 4.43, "with_it": 3.73}, "d_band_centre_of_the_bonded_atoms_when_clean_eV": 1.96, "largest_move_of_a_slab_atom_Å": 0.2, "wavenumbers_cm-1": "41 55 58 65 71 92 110 115 135 161 177 187 192 197 202 215 224 234 252 253 267 278 285 294 302 349 354 359 372 383 455 460 514 532 600 605 643 699 763 807 840 871 924 979 984 997 1000 1015 1037 1062 1069 1073 1082 1127 1129 1150 1164 1191 1195 1266 1273 1353 1357 1362 1371 1376 1399 1405 1416 1423 1425 1427 1434 1434 1448 1452 1456 1474 1502 1535 2688 2708 2829 2835 2855 2865 2866 2871 2929 2934 2942 2946 2969 2972 2975 2978 3022 3034 3062", "poses_and_their_eV_above_it_on_the_structures_mesh": [["C to 1 Sc; H to 1 Sc; C to 1 Al and 1 Sc; O to 1 Al (×2); C to 1 Al; N to 1 Sc", 0.0], ["C to 1 Al; C to 1 Al and 1 Sc; C to 1 Sc; H to 1 Sc; O to 1 Al; N to 1 Sc", 0.01], ["C to 1 Sc (×3); O to 1 Al (×2); N to 1 Al", 0.01]], "structure_Å": "Al1 0.00 0.00 2.84; C2 3.68 0.74 2.56; H3 4.28 1.65 2.72; H4 3.47 0.27 3.54; H5 4.33 -0.03 2.05; C6 2.39 1.05 1.84; O7 1.52 -0.13 1.84; C8 1.72 2.28 2.28; H9 2.39 3.09 2.58; C10 0.38 2.57 2.30; C11 -0.18 3.87 2.76; H12 -0.98 4.27 2.08; H13 0.60 4.62 2.90; H14 -0.73 3.73 3.71; O15 -0.57 1.56 2.07; C16 -0.41 1.08 5.46; H17 0.25 1.86 5.90; H18 -1.21 1.60 4.91; H19 -0.88 0.55 6.31; N20 0.32 0.18 4.59; C21 1.34 -0.56 5.30; H22 1.88 -1.25 4.63; H23 0.92 -1.17 6.13; H24 2.10 0.11 5.76; C25 -0.76 -2.62 2.98; H26 -1.46 -3.44 2.75; H27 0.23 -2.91 2.59; H28 -0.70 -2.51 4.08; N29 -1.22 -1.35 2.35; C30 -2.51 -1.00 3.01; H31 -3.28 -1.77 2.79; H32 -2.39 -0.95 4.11; H33 -2.89 -0.03 2.64; Sc(s) 4.09 0.53 -0.09; Al(s) 2.06 2.47 -0.12; Al(s) 1.41 -0.65 -0.01; Al(s) -1.00 1.47 0.07; Sc(s) -1.41 -1.45 0.00"}, "run_times": ["a search for a fragment's poses with the learned potential PET-MAD (145 atoms): 1,314 s on 16 vCPUs (Intel Xeon).", "relaxations with a learned potential, and not DFT (145 atoms): 38 s on one shared H100.", "rev-vdW-DF2 relaxation of a slab, 5 runs (112 to 145 atoms): 53 to 899 s each on 16 vCPUs (AMD EPYC, Intel Xeon).", "rev-vdW-DF2 single point on a slab, with a search for lower electronic states, 4 runs (112 to 145 atoms): 47 to 405 s each on 16 vCPUs (AMD EPYC).", "r²SCAN+rVV10 single point on a slab, with a search for lower electronic states, 2 runs (112 to 145 atoms): 153 to 643 s each on 16 vCPUs (AMD EPYC, Intel Xeon).", "optB88-vdW single point on a slab, with a search for lower electronic states, 2 runs (112 to 145 atoms): 37 to 137 s each on 16 vCPUs (AMD EPYC, Intel Xeon).", "RPBE single point on a slab, with a search for lower electronic states, 2 runs (112 to 145 atoms): 37 to 45 s each on 16 vCPUs (AMD EPYC, Intel Xeon).", "rev-vdW-DF2 force constants of an adsorbate by finite differences in the DFT code, 6 runs (145 atoms): 771 to 2,691 s each on 16 vCPUs (AMD EPYC, Intel Xeon)."]}